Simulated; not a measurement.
{"material": "VZn₃ on Si(111)", "family": "metallic compounds on silicon and germanium", "design": {"semiconductor": "Si", "face": "(111)", "contact": "VZn3"}, "name": "VZn₃ on Si(111)", "semiconductor": "Si", "semiconductor_face": "(111)", "contact": "VZn3", "contact_structure": "relaxed from COD 1527225", "contact_space_group": "Pm-3m", "spin": "none, so any magnetic order is left out", "terminating_element": null, "segregated_element": null, "method": "Periodic cells of alternating semiconductor and contact, each with two interfaces and its own orientation of the contact, which takes the strain. The learned potential PET-MAD chose each cell's endings and arrangement. Our DFT code then relaxed all but the semiconductor's middle in r²SCAN (PAW, 480 eV). A barrier joins r²SCAN's Fermi level to the bulk's HSE06 band edges through the electrostatic potential in that middle, with spin–orbit coupling in the valence edge. It and the interface energy are means of the cell's two interfaces. The interface energy is against the bulk semiconductor and the strained contact, whose strain energy is the learned potential's, at the chemical potentials given, which are in the middle of any range that is left free, and against the pure element for any added atoms. That with no reservoir has each cell at the potentials that favour it least, of those that the two crystals allow. A relaxation has settled once its forces are under 0.12 eV/Å and the next step promises under 0.03 eV, or once they are under 0.35 eV/Å and two steps have gained under 0.03 eV.", "check_against_measurements": {"summary": "This method failed its comparison with measurements on such contacts. Against published barriers of 12 compound contacts on Si and Ge, half of them sputtered nitrides and most with one reading, it was 0.30 eV off (root mean square). The difference between two contacts was 0.36 eV off, which is worse than the 0.26 eV of predicting none, and had the right sign in only 7 of 18 pairs that differ by 0.2 eV or more. Three of the nitrides, including the worst miss, had an amorphous layer at the interface, which the calculation lacks, but it fails without them too. SiGe and interface energies are unchecked. So these values are this method's, and aren't known to be a real contact's.", "properties": {}}, "notes": ["every interface is clean and at 0 K; the search lets the outer 3 to 4 Å of each crystal mix, which for a reactive metal can take up most or all of the contact, as that may be only 11 Å thick", "the search is short and can miss the lowest arrangement, and the barriers have no image lowering or band bending", "the k-mesh is shifted to leave out the zone's centre, so states at a band's very edge aren't sampled; a negative barrier means that the Fermi level lies in the band, and its size is rough", "VASP supplied the band edges' small steps from the k-mesh to the true extrema, and the spin–orbit shift"], "caution": "Some of these results are doubtful; see the notes after them.", "electron_barrier_eV": 0.56, "hole_barrier_eV": 0.56, "hse06_band_gap_eV": 1.12, "interface_energy_J_per_m2": 1.14, "interface_energy_with_no_reservoir_J_per_m2": 1.19, "values_are": "means over the cells", "cells_without_a_result": 0, "barrier_standard_error_eV": 0.16, "barrier_standard_error_is": "from the difference between a cell's two interfaces", "chemical_potentials_against_the_elements_eV": {"Si": 0.0, "V": -0.17, "Zn": -0.06}, "cells": [{"contact_face": "(111)", "contact_strains_percent": [-4.8, -4.8], "area_angstrom2": 89.7, "formula": "Si104V21Zn71", "electron_barrier_eV": 0.58, "hole_barrier_eV": 0.54, "interface_energy_J_per_m2": 1.08, "rough_electron_barriers_at_the_semiconductors_upper_and_lower_faces_from_the_field_in_its_middle_eV": [0.67, 0.49], "k_mesh": [4, 4, 1], "largest_force_eV_per_angstrom": 0.073, "relaxation_settled": true, "thickest_mixed_layer_angstrom": 2.2, "contact_atoms": 92, "contact_atoms_over_3.6_angstrom_from_the_semiconductors": 56, "structure_from_the_learned_potential": {"lattice_angstrom": [[-1.923, 9.993, 0.0], [-7.693, -6.662, 0.0], [0.466, 0.749, 37.166]], "species": ["Zn", "Zn", "Zn", "V", "Zn", "Zn", "Zn", "V", "V", "V", "Zn", "Zn", "Zn", "Zn", "Zn", "Zn", "Zn", "Zn", "Zn", "Zn", "Zn", "Zn", "Zn", "Zn", "Zn", "Zn", "Zn", "Zn", "V", "Si", "Si", "Si", "Si", "Si", "Si", "Si", "Si", "Si", "Si", "Si", "Si", "Si", "Si", "Si", "Si", "Si", "Si", "Si", "Si", "Si", "Si", "Si", "Si", "Si", "Si", "Si", "Si", "Si", "Si", "Si", "Si", "Si", "Si", "Si", "Si", "Si", "Si", "Si", "Si", "Si", "Si", "Si", "Si", "Si", "Si", "Si", "Si", "Si", "Si", "Si", "Si", "Si", "Si", "Si", "Si", "Si", "Si", "Si", "Si", "Si", "Si", "Si", "Si", "Si", "Si", "Si", "Si", "Si", "Si", "Si", "Si", "Si", "Si", "Si", "Si", "Si", "Si", "Si", "Si", "Si", "Si", "Si", "Si", "Si", "Si", "Si", "Si", "Si", "Si", "Si", "Si", "Si", "Si", "Si", "Si", "Si", "Si", "Zn", "Zn", "Si", "Si", "Si", "Si", "Zn", "Zn", "Zn", "Zn", "Si", "Zn", "Zn", "Zn", "Zn", "Si", "V", "V", "V", "V", "Zn", "V", "V", "V", "Zn", "Zn", "V", "Zn", "Zn", "Zn", "Zn", "Zn", "Zn", "Zn", "Zn", "Zn", "Zn", "Zn", "Zn", "Zn", "Zn", "V", "V", "V", "V", "Zn", "Zn", "Zn", "Zn", "Zn", "Zn", "Zn", "Zn", "Zn", "Zn", "Zn", "Zn", "V", "V", "V", "V", "Zn", "Zn", "Zn", "Zn", "Zn", "Zn", "Zn", "Zn"], "cartesian_positions_angstrom": [[-2.41, -1.375, -15.918], [-1.427, 5.266, -15.927], [-7.672, 2.797, -15.918], [-1.914, 7.779, -15.924], [-5.274, 1.959, -15.913], [-3.347, 3.614, -15.918], [-2.881, 1.117, -15.919], [-0.964, 2.776, -15.883], [-4.792, -0.534, -15.878], [-5.742, 4.441, -15.878], [-7.214, 0.295, -15.765], [-0.474, 0.268, -15.758], [-3.818, 6.121, -15.764], [-6.233, -4.711, -15.746], [-4.318, -3.041, -15.742], [-6.724, -2.217, -15.748], [-3.074, 8.708, -13.754], [-8.221, 1.657, -13.754], [-2.142, 6.307, -13.757], [-6.218, -0.793, -13.688], [-7.72, -4.977, -13.69], [-5.265, 5.795, -13.689], [-2.39, 2.477, -13.723], [-4.342, 0.85, -13.725], [-4.776, 3.35, -13.724], [-7.237, 4.032, -13.563], [-3.705, -1.622, -13.562], [-8.264, -2.392, -13.572], [-5.758, -3.327, -13.244], [-1.915, -1.125, -11.472], [-1.895, 5.562, -11.475], [-7.697, 2.236, -11.472], [-3.836, 2.222, -11.493], [-5.768, -1.146, -11.369], [-7.641, -4.428, -11.369], [-5.788, 5.587, -11.368], [-5.778, 3.338, -10.647], [-3.827, -0.016, -10.642], [-1.9, 3.35, -10.648], [-3.826, 6.67, -10.598], [-7.69, 0.008, -10.599], [-9.606, 3.326, -10.597], [-5.759, -3.326, -10.538], [-3.834, 0.013, -8.265], [-1.931, 3.332, -8.269], [-5.756, 3.321, -8.268], [-3.828, 6.659, -8.242], [-1.925, 9.988, -8.242], [-7.689, 0.012, -8.243], [-5.764, -3.33, -8.191], [-7.704, -2.212, -7.465], [-3.825, -2.21, -7.465], [-5.76, 1.109, -7.463], [-7.684, 4.424, -7.465], [-3.845, 4.44, -7.463], [-1.916, 1.116, -7.463], [-1.917, 7.774, -7.45], [-7.693, -2.221, -5.104], [-1.923, 7.773, -5.104], [-5.77, 1.11, -5.104], [-7.693, 4.442, -5.104], [-1.923, 1.11, -5.104], [-3.846, 4.442, -5.104], [-3.846, -2.221, -5.104], [-5.77, -1.11, -4.318], [-7.693, 2.221, -4.318], [-3.846, 2.221, -4.318], [-5.77, 5.552, -4.318], [-7.693, -4.442, -4.318], [-1.923, 5.552, -4.318], [-1.923, -1.11, -4.318], [-5.77, -1.11, -1.963], [-7.693, 2.221, -1.963], [-3.846, 2.221, -1.963], [-5.77, 5.552, -1.963], [-7.693, -4.442, -1.963], [-1.923, 5.552, -1.963], [-1.923, -1.11, -1.963], [-3.846, 0.0, -1.178], [-5.77, 3.331, -1.178], [-1.923, 3.331, -1.178], [-3.846, 6.662, -1.178], [-5.77, -3.331, -1.178], [-7.693, 0.0, -1.178], [-1.923, 9.993, -1.178], [-3.846, 0.0, 1.178], [-5.77, 3.331, 1.178], [-1.923, 3.331, 1.178], [-3.846, 6.662, 1.178], [-5.77, -3.331, 1.178], [-7.693, 0.0, 1.178], [-1.923, 9.993, 1.178], [-1.923, 1.11, 1.963], [-3.846, 4.442, 1.963], [-7.693, -2.221, 1.963], [-1.923, 7.773, 1.963], [-3.846, -2.221, 1.963], [-5.77, 1.11, 1.963], [-7.693, 4.442, 1.963], [-1.923, 1.11, 4.318], [-3.846, 4.442, 4.318], [-7.693, -2.221, 4.318], [-1.923, 7.773, 4.318], [-3.846, -2.221, 4.318], [-5.77, 1.11, 4.318], [-7.693, 4.442, 4.318], [-7.693, -4.442, 5.104], [-1.923, 5.552, 5.104], [-5.77, -1.11, 5.104], [-7.693, 2.221, 5.104], [-1.923, -1.11, 5.104], [-3.846, 2.221, 5.104], [-5.77, 5.552, 5.104], [-7.651, 2.218, 7.406], [-5.784, 5.528, 7.404], [-3.896, 2.193, 7.441], [-1.934, 5.571, 7.486], [-7.703, -4.487, 7.51], [-2.003, -1.046, 7.503], [-5.745, -1.144, 7.549], [-3.89, 6.693, 8.181], [-1.966, 3.315, 8.207], [-7.682, 0.023, 8.227], [-5.764, 3.357, 8.289], [-9.562, 3.264, 8.309], [-5.759, -3.444, 8.332], [-3.918, 0.072, 8.494], [-3.131, 8.386, 10.158], [-4.928, 6.592, 10.346], [-8.37, 3.008, 10.451], [-7.548, 0.74, 10.46], [-2.452, 3.152, 10.482], [-5.444, -4.442, 10.494], [-5.274, 3.814, 10.616], [-5.001, 0.758, 10.742], [-2.678, 0.353, 11.37], [-3.506, 5.341, 12.037], [-4.644, -1.645, 12.138], [-1.657, 7.103, 12.17], [-1.156, 4.62, 12.186], [-6.597, -3.038, 12.312], [-0.973, 2.08, 12.321], [-2.355, 9.557, 12.374], [-3.597, 2.735, 12.4], [-8.166, 4.397, 12.436], [-6.751, -0.377, 12.484], [-4.22, 7.93, 12.476], [-6.295, 2.393, 12.48], [-5.966, 5.731, 12.505], [-4.421, 0.413, 13.446], [-9.131, 1.91, 14.512], [-2.922, 4.369, 14.434], [-8.63, -0.612, 14.473], [-8.133, -3.112, 14.613], [-3.832, -2.366, 14.57], [-5.682, -3.968, 14.586], [-2.426, 1.846, 14.539], [-2.032, -0.599, 14.598], [-7.093, 3.622, 14.634], [-3.419, 6.768, 14.607], [-6.68, 1.066, 14.651], [-7.702, -5.613, 14.638], [-6.11, -1.432, 14.698], [-4.819, 2.75, 14.659], [-3.851, 1.558, 16.746], [-7.676, -1.734, 16.817], [-4.808, 6.578, 16.827], [-8.643, 3.258, 16.814], [-5.285, -2.59, 16.909], [-1.436, 0.754, 16.834], [-6.241, 2.431, 16.886], [-2.382, 5.741, 16.794], [-3.386, -0.927, 16.784], [-7.192, -4.24, 16.828], [-4.331, 4.12, 16.729], [-8.166, 0.759, 16.777], [-5.745, -0.071, 16.858], [-1.933, 3.247, 16.753], [-6.705, 4.93, 16.852], [-2.898, 8.245, 16.775], [-4.811, -1.192, 19.107], [-0.963, 2.141, 19.062], [-5.765, 3.823, 19.048], [-1.931, 7.14, 19.026], [-6.265, -5.345, 19.088], [-2.403, -2.022, 19.095], [-7.213, -0.354, 19.071], [-3.363, 2.975, 18.96], [-4.329, -3.679, 19.113], [-0.486, -0.351, 19.044], [-5.292, 1.31, 19.077], [-1.442, 4.639, 19.027], [-6.728, -2.851, 19.112], [-2.893, 0.475, 19.029], [-7.694, 2.142, 19.056], [-3.84, 5.48, 19.049]]}, "structure_relaxed_in_r2scan": {"lattice_angstrom": [[-1.923, 9.993, 0.0], [-7.693, -6.662, 0.0], [0.465, 0.761, 37.16]], "species": ["Zn", "Zn", "Zn", "V", "Zn", "Zn", "Zn", "V", "V", "V", "Zn", "Zn", "Zn", "Zn", "Zn", "Zn", "Zn", "Zn", "Zn", "Zn", "Zn", "Zn", "Zn", "Zn", "Zn", "Zn", "Zn", "Zn", "V", "Si", "Si", "Si", "Si", "Si", "Si", "Si", "Si", "Si", "Si", "Si", "Si", "Si", "Si", "Si", "Si", "Si", "Si", "Si", "Si", "Si", "Si", "Si", "Si", "Si", "Si", "Si", "Si", "Si", "Si", "Si", "Si", "Si", "Si", "Si", "Si", "Si", "Si", "Si", "Si", "Si", "Si", "Si", "Si", "Si", "Si", "Si", "Si", "Si", "Si", "Si", "Si", "Si", "Si", "Si", "Si", "Si", "Si", "Si", "Si", "Si", "Si", "Si", "Si", "Si", "Si", "Si", "Si", "Si", "Si", "Si", "Si", "Si", "Si", "Si", "Si", "Si", "Si", "Si", "Si", "Si", "Si", "Si", "Si", "Si", "Si", "Si", "Si", "Si", "Si", "Si", "Si", "Si", "Si", "Si", "Si", "Si", "Si", "Zn", "Zn", "Si", "Si", "Si", "Si", "Zn", "Zn", "Zn", "Zn", "Si", "Zn", "Zn", "Zn", "Zn", "Si", "V", "V", "V", "V", "Zn", "V", "V", "V", "Zn", "Zn", "V", "Zn", "Zn", "Zn", "Zn", "Zn", "Zn", "Zn", "Zn", "Zn", "Zn", "Zn", "Zn", "Zn", "Zn", "V", "V", "V", "V", "Zn", "Zn", "Zn", "Zn", "Zn", "Zn", "Zn", "Zn", "Zn", "Zn", "Zn", "Zn", "V", "V", "V", "V", "Zn", "Zn", "Zn", "Zn", "Zn", "Zn", "Zn", "Zn"], "cartesian_positions_angstrom": [[-2.4, -1.386, -15.914], [-1.427, 5.273, -15.926], [-7.678, 2.788, -15.908], [-1.914, 7.776, -15.893], [-5.269, 1.952, -15.904], [-3.348, 3.612, -15.914], [-2.876, 1.11, -15.901], [-0.962, 2.788, -15.858], [-4.784, -0.546, -15.844], [-5.757, 4.434, -15.849], [-7.208, 0.285, -15.791], [-0.469, 0.271, -15.79], [-3.828, 6.113, -15.791], [-6.242, -4.708, -15.769], [-4.321, -3.054, -15.76], [-6.716, -2.218, -15.763], [-3.032, 8.778, -13.754], [-8.166, 1.571, -13.751], [-2.224, 6.297, -13.756], [-6.248, -0.78, -13.685], [-7.719, -5.007, -13.69], [-5.242, 5.819, -13.686], [-2.382, 2.473, -13.735], [-4.361, 0.852, -13.725], [-4.77, 3.365, -13.736], [-7.235, 4.033, -13.593], [-3.695, -1.604, -13.593], [-8.271, -2.394, -13.598], [-5.758, -3.326, -13.245], [-1.916, -1.115, -11.465], [-1.908, 5.558, -11.465], [-7.693, 2.226, -11.463], [-3.841, 2.227, -11.488], [-5.779, -1.149, -11.371], [-7.64, -4.432, -11.37], [-5.798, 5.593, -11.371], [-5.786, 3.345, -10.637], [-3.836, -0.019, -10.638], [-1.896, 3.346, -10.637], [-3.836, 6.674, -10.602], [-7.696, -0.0, -10.597], [-9.602, 3.324, -10.599], [-5.766, -3.327, -10.517], [-3.838, 0.016, -8.265], [-1.933, 3.332, -8.264], [-5.758, 3.324, -8.264], [-3.831, 6.663, -8.247], [-1.927, 9.987, -8.245], [-7.694, 0.013, -8.244], [-5.766, -3.327, -8.181], [-7.707, -2.21, -7.464], [-3.826, -2.207, -7.465], [-5.764, 1.11, -7.464], [-7.687, 4.424, -7.464], [-3.846, 4.444, -7.464], [-1.918, 1.116, -7.464], [-1.919, 7.775, -7.449], [-7.693, -2.221, -5.104], [-1.923, 7.773, -5.104], [-5.77, 1.11, -5.104], [-7.693, 4.442, -5.104], [-1.923, 1.11, -5.104], [-3.846, 4.442, -5.104], [-3.846, -2.221, -5.104], [-5.77, -1.11, -4.318], [-7.693, 2.221, -4.318], [-3.846, 2.221, -4.318], [-5.77, 5.552, -4.318], [-7.693, -4.442, -4.318], [-1.923, 5.552, -4.318], [-1.923, -1.11, -4.318], [-5.77, -1.11, -1.963], [-7.693, 2.221, -1.963], [-3.846, 2.221, -1.963], [-5.77, 5.552, -1.963], [-7.693, -4.442, -1.963], [-1.923, 5.552, -1.963], [-1.923, -1.11, -1.963], [-3.846, 0.0, -1.178], [-5.77, 3.331, -1.178], [-1.923, 3.331, -1.178], [-3.846, 6.662, -1.178], [-5.77, -3.331, -1.178], [-7.693, 0.0, -1.178], [-1.923, 9.993, -1.178], [-3.846, 0.0, 1.178], [-5.77, 3.331, 1.178], [-1.923, 3.331, 1.178], [-3.846, 6.662, 1.178], [-5.77, -3.331, 1.178], [-7.693, 0.0, 1.178], [-1.923, 9.993, 1.178], [-1.923, 1.11, 1.963], [-3.846, 4.442, 1.963], [-7.693, -2.221, 1.963], [-1.923, 7.773, 1.963], [-3.846, -2.221, 1.963], [-5.77, 1.11, 1.963], [-7.693, 4.442, 1.963], [-1.923, 1.11, 4.318], [-3.846, 4.442, 4.318], [-7.693, -2.221, 4.318], [-1.923, 7.773, 4.318], [-3.846, -2.221, 4.318], [-5.77, 1.11, 4.318], [-7.693, 4.442, 4.318], [-7.693, -4.442, 5.104], [-1.923, 5.552, 5.104], [-5.77, -1.11, 5.104], [-7.693, 2.221, 5.104], [-1.923, -1.11, 5.104], [-3.846, 2.221, 5.104], [-5.77, 5.552, 5.104], [-7.646, 2.219, 7.411], [-5.793, 5.52, 7.387], [-3.9, 2.195, 7.442], [-1.944, 5.575, 7.484], [-7.7, -4.491, 7.5], [-2.009, -1.054, 7.509], [-5.746, -1.146, 7.53], [-3.91, 6.681, 8.166], [-1.958, 3.312, 8.197], [-7.679, 0.012, 8.218], [-5.76, 3.36, 8.287], [-9.556, 3.27, 8.315], [-5.756, -3.435, 8.307], [-3.934, 0.068, 8.469], [-3.112, 8.389, 10.167], [-4.896, 6.617, 10.345], [-8.391, 2.965, 10.476], [-7.546, 0.717, 10.451], [-2.47, 3.171, 10.463], [-5.429, -4.412, 10.48], [-5.283, 3.818, 10.634], [-4.978, 0.712, 10.74], [-2.649, 0.36, 11.52], [-3.496, 5.364, 12.056], [-4.624, -1.628, 12.114], [-1.626, 7.127, 12.182], [-1.148, 4.625, 12.18], [-6.575, -3.019, 12.292], [-0.932, 2.101, 12.293], [-2.315, 9.567, 12.399], [-3.577, 2.719, 12.4], [-8.131, 4.413, 12.436], [-6.708, -0.374, 12.484], [-4.207, 7.945, 12.492], [-6.311, 2.388, 12.495], [-5.944, 5.774, 12.482], [-4.433, 0.409, 13.526], [-9.126, 1.918, 14.5], [-2.931, 4.37, 14.452], [-8.618, -0.614, 14.477], [-8.129, -3.109, 14.581], [-3.83, -2.358, 14.582], [-5.661, -3.971, 14.583], [-2.413, 1.826, 14.538], [-2.002, -0.619, 14.629], [-7.074, 3.63, 14.642], [-3.422, 6.75, 14.603], [-6.694, 1.062, 14.673], [-7.681, -5.605, 14.643], [-6.114, -1.436, 14.71], [-4.814, 2.755, 14.671], [-3.844, 1.555, 16.741], [-7.681, -1.741, 16.808], [-4.807, 6.572, 16.82], [-8.638, 3.253, 16.814], [-5.286, -2.596, 16.92], [-1.425, 0.754, 16.835], [-6.241, 2.421, 16.892], [-2.377, 5.735, 16.796], [-3.381, -0.928, 16.786], [-7.191, -4.242, 16.816], [-4.326, 4.12, 16.724], [-8.173, 0.755, 16.776], [-5.748, -0.078, 16.873], [-1.93, 3.245, 16.747], [-6.704, 4.923, 16.859], [-2.893, 8.24, 16.787], [-4.808, -1.191, 19.112], [-0.97, 2.146, 19.056], [-5.769, 3.818, 19.06], [-1.932, 7.142, 19.025], [-6.268, -5.338, 19.082], [-2.411, -2.026, 19.089], [-7.214, -0.353, 19.071], [-3.366, 2.977, 18.944], [-4.334, -3.68, 19.118], [-0.487, -0.353, 19.042], [-5.29, 1.312, 19.087], [-1.445, 4.639, 19.031], [-6.737, -2.845, 19.104], [-2.893, 0.478, 19.04], [-7.698, 2.144, 19.053], [-3.848, 5.476, 19.048]]}}, {"contact_face": "(111)", "contact_strains_percent": [-4.8, -4.8], "area_angstrom2": 89.7, "formula": "Si104V20Zn71", "electron_barrier_eV": 0.55, "hole_barrier_eV": 0.57, "interface_energy_J_per_m2": 1.21, "rough_electron_barriers_at_the_semiconductors_upper_and_lower_faces_from_the_field_in_its_middle_eV": [0.24, 0.85], "depth_of_the_deepest_atom_whose_bonding_differs_from_the_bulks_angstrom": 3.9, "k_mesh": [4, 4, 1], "largest_force_eV_per_angstrom": 0.092, "relaxation_settled": true, "thickest_mixed_layer_angstrom": 2.2, "contact_atoms": 91, "contact_atoms_over_3.6_angstrom_from_the_semiconductors": 58, "structure_from_the_learned_potential": {"lattice_angstrom": [[-1.923, 9.993, 0.0], [-7.693, -6.662, 0.0], [-0.581, 2.75, 37.033]], "species": ["Zn", "Zn", "Zn", "Zn", "Zn", "Zn", "V", "Zn", "Zn", "Zn", "V", "V", "V", "Zn", "Zn", "Zn", "V", "Zn", "Zn", "Zn", "Zn", "Zn", "Zn", "Zn", "Zn", "Zn", "Zn", "Zn", "Zn", "Si", "Si", "Si", "Si", "Si", "Si", "Si", "Si", "Si", "Si", "Si", "Si", "Si", "Si", "Si", "Si", "Si", "Si", "Si", "Si", "Si", "Si", "Si", "Si", "Si", "Si", "Si", "Si", "Si", "Si", "Si", "Si", "Si", "Si", "Si", "Si", "Si", "Si", "Si", "Si", "Si", "Si", "Si", "Si", "Si", "Si", "Si", "Si", "Si", "Si", "Si", "Si", "Si", "Si", "Si", "Si", "Si", "Si", "Si", "Si", "Si", "Si", "Si", "Si", "Si", "Si", "Si", "Si", "Si", "Si", "Si", "Si", "Si", "Si", "Si", "Si", "Si", "Si", "Si", "Si", "Si", "Si", "Si", "Si", "Si", "Si", "Si", "Si", "Si", "Si", "Si", "Si", "Si", "Si", "Si", "Si", "Si", "Si", "Zn", "Zn", "Zn", "Si", "Si", "Zn", "Si", "Zn", "Si", "Si", "Zn", "Zn", "Zn", "V", "Si", "Zn", "Zn", "V", "V", "V", "V", "Zn", "Zn", "Zn", "Zn", "Zn", "Zn", "Zn", "Zn", "Zn", "V", "Zn", "Zn", "Zn", "Zn", "V", "V", "V", "V", "V", "Zn", "Zn", "Zn", "Zn", "Zn", "Zn", "Zn", "Zn", "Zn", "Zn", "Zn", "Zn", "V", "V", "V", "V", "Zn", "Zn", "Zn", "Zn", "Zn", "Zn", "Zn", "Zn", "Zn", "Zn", "Zn", "Zn"], "cartesian_positions_angstrom": [[-4.753, -2.239, -16.126], [-7.231, -1.401, -16.111], [-5.272, 0.32, -16.103], [-3.354, 1.942, -16.006], [-1.904, 6.114, -16.038], [-6.232, 5.292, -16.035], [-3.829, 4.451, -15.953], [-2.372, 8.596, -15.927], [-8.15, 3.637, -15.911], [-0.962, 1.106, -15.898], [-7.653, 1.093, -16.004], [-2.898, -0.565, -16.006], [-6.701, -3.846, -15.982], [-1.445, 3.598, -15.743], [-4.279, 6.938, -15.788], [-5.763, 2.815, -15.762], [-5.748, -1.118, -14.08], [-3.803, 3.014, -13.763], [-5.083, 5.142, -13.774], [-2.602, 5.193, -13.77], [-8.496, 2.314, -13.767], [-7.347, -5.21, -13.752], [-1.407, -0.45, -13.766], [-8.172, -0.296, -13.724], [-3.827, 0.584, -13.716], [-5.246, -3.625, -13.714], [-7.65, -2.787, -13.594], [-3.352, -1.922, -13.621], [-6.246, 1.366, -13.612], [-5.762, -1.107, -11.592], [-3.805, 2.195, -11.456], [-5.799, 5.541, -11.459], [-1.906, 5.597, -11.457], [-7.674, -4.44, -11.42], [-1.913, -1.098, -11.431], [-7.69, 2.219, -11.428], [-5.75, 3.314, -10.646], [-1.903, 3.354, -10.643], [-3.861, 6.667, -10.647], [-7.649, 0.0, -10.602], [-5.772, -3.295, -10.6], [-3.857, -0.027, -10.604], [-9.607, 3.333, -10.566], [-5.758, 3.328, -8.27], [-3.847, 6.664, -8.27], [-1.914, 3.34, -8.267], [-7.692, -0.002, -8.247], [-5.755, -3.331, -8.246], [-3.842, 0.01, -8.248], [-9.61, 3.334, -8.221], [-3.84, 4.444, -7.469], [-5.768, 1.112, -7.462], [-3.837, -2.214, -7.462], [-1.924, 7.767, -7.461], [-7.684, -2.223, -7.462], [-7.676, 4.441, -7.461], [-1.92, 1.121, -7.461], [-7.693, -2.221, -5.104], [-1.923, 7.773, -5.104], [-5.77, 1.11, -5.104], [-7.693, 4.442, -5.104], [-1.923, 1.11, -5.104], [-3.846, 4.442, -5.104], [-3.846, -2.221, -5.104], [-5.77, -1.11, -4.318], [-7.693, 2.221, -4.318], [-3.846, 2.221, -4.318], [-5.77, 5.552, -4.318], [-7.693, -4.442, -4.318], [-1.923, 5.552, -4.318], [-1.923, -1.11, -4.318], [-5.77, -1.11, -1.963], [-7.693, 2.221, -1.963], [-3.846, 2.221, -1.963], [-5.77, 5.552, -1.963], [-7.693, -4.442, -1.963], [-1.923, 5.552, -1.963], [-1.923, -1.11, -1.963], [-3.846, 0.0, -1.178], [-5.77, 3.331, -1.178], [-1.923, 3.331, -1.178], [-3.846, 6.662, -1.178], [-5.77, -3.331, -1.178], [-7.693, 0.0, -1.178], [-1.923, 9.993, -1.178], [-3.846, 0.0, 1.178], [-5.77, 3.331, 1.178], [-1.923, 3.331, 1.178], [-3.846, 6.662, 1.178], [-5.77, -3.331, 1.178], [-7.693, 0.0, 1.178], [-1.923, 9.993, 1.178], [-1.923, 1.11, 1.963], [-3.846, 4.442, 1.963], [-7.693, -2.221, 1.963], [-1.923, 7.773, 1.963], [-3.846, -2.221, 1.963], [-5.77, 1.11, 1.963], [-7.693, 4.442, 1.963], [-1.923, 1.11, 4.318], [-3.846, 4.442, 4.318], [-7.693, -2.221, 4.318], [-1.923, 7.773, 4.318], [-3.846, -2.221, 4.318], [-5.77, 1.11, 4.318], [-7.693, 4.442, 4.318], [-7.693, -4.442, 5.104], [-1.923, 5.552, 5.104], [-5.77, -1.11, 5.104], [-7.693, 2.221, 5.104], [-1.923, -1.11, 5.104], [-3.846, 2.221, 5.104], [-5.77, 5.552, 5.104], [-1.974, 5.545, 7.438], [-1.932, -1.163, 7.439], [-3.86, 2.255, 7.451], [-5.752, -1.18, 7.487], [-5.775, 5.496, 7.474], [-7.68, 2.235, 7.507], [-7.67, -4.428, 7.48], [-7.735, -0.024, 8.211], [-3.789, 0.048, 8.194], [-0.058, -0.015, 8.286], [-1.919, 3.354, 8.289], [-5.765, 3.304, 8.394], [-3.906, 6.635, 8.323], [-5.717, -3.387, 8.375], [-5.71, -0.498, 10.004], [-1.806, 8.168, 10.234], [-8.17, -3.178, 10.378], [-8.221, -0.628, 10.481], [-3.121, 0.352, 10.472], [-2.985, 5.464, 10.5], [-0.62, 0.793, 10.506], [-2.988, 2.926, 10.588], [-5.644, 3.052, 10.795], [-5.46, -3.216, 10.826], [-4.904, 6.964, 10.634], [-6.758, 1.04, 11.794], [-1.685, -1.065, 11.87], [-4.371, -1.116, 12.032], [-6.736, 4.678, 12.173], [-8.75, 2.793, 12.253], [-4.156, 1.608, 12.409], [-6.801, -1.69, 12.187], [-7.113, -4.6, 12.208], [-1.809, 6.728, 12.515], [-4.22, 4.413, 12.513], [-1.516, 3.904, 12.759], [-4.54, 7.091, 13.119], [-5.64, 0.224, 14.061], [-3.125, 2.927, 14.419], [-3.02, -0.259, 14.159], [-1.05, 1.342, 14.216], [-7.858, 1.423, 14.234], [-5.69, 2.895, 14.246], [-2.637, 8.604, 14.314], [-8.143, 4.132, 14.354], [-4.865, -2.179, 14.274], [-8.063, -1.119, 14.437], [-5.837, 5.464, 14.431], [-6.968, -3.384, 14.388], [-2.974, 5.572, 14.475], [-5.345, -3.405, 16.619], [-1.546, -0.021, 16.547], [-6.358, 1.632, 16.489], [-2.457, 4.964, 16.695], [-5.861, -0.881, 16.442], [-1.984, 2.468, 16.594], [-6.772, 4.134, 16.551], [-2.985, 7.459, 16.538], [-7.768, -2.509, 16.644], [-3.964, 0.823, 16.36], [-8.761, 2.502, 16.467], [-4.82, 5.826, 16.645], [-8.306, 0.01, 16.595], [-4.402, 3.333, 16.548], [-7.313, -4.993, 16.551], [-3.459, -1.685, 16.453], [-5.376, 4.435, 18.794], [-1.534, 7.763, 18.768], [-4.407, -0.57, 18.726], [-0.569, 2.759, 18.822], [-3.924, -3.071, 18.838], [-0.091, 0.265, 18.787], [-4.888, 1.922, 18.707], [-1.047, 5.27, 18.899], [-5.852, -4.734, 18.854], [-2.019, -1.4, 18.795], [-6.815, 0.252, 18.728], [-2.974, 3.581, 18.848], [-6.328, -2.242, 18.812], [-2.494, 1.078, 18.806], [-7.305, 2.764, 18.731], [-3.437, 6.103, 18.889]]}, "structure_relaxed_in_r2scan": {"lattice_angstrom": [[-1.923, 9.993, 0.0], [-7.693, -6.662, 0.0], [-0.585, 2.728, 37.022]], "species": ["Zn", "Zn", "Zn", "Zn", "Zn", "Zn", "V", "Zn", "Zn", "Zn", "V", "V", "V", "Zn", "Zn", "Zn", "V", "Zn", "Zn", "Zn", "Zn", "Zn", "Zn", "Zn", "Zn", "Zn", "Zn", "Zn", "Zn", "Si", "Si", "Si", "Si", "Si", "Si", "Si", "Si", "Si", "Si", "Si", "Si", "Si", "Si", "Si", "Si", "Si", "Si", "Si", "Si", "Si", "Si", "Si", "Si", "Si", "Si", "Si", "Si", "Si", "Si", "Si", "Si", "Si", "Si", "Si", "Si", "Si", "Si", "Si", "Si", "Si", "Si", "Si", "Si", "Si", "Si", "Si", "Si", "Si", "Si", "Si", "Si", "Si", "Si", "Si", "Si", "Si", "Si", "Si", "Si", "Si", "Si", "Si", "Si", "Si", "Si", "Si", "Si", "Si", "Si", "Si", "Si", "Si", "Si", "Si", "Si", "Si", "Si", "Si", "Si", "Si", "Si", "Si", "Si", "Si", "Si", "Si", "Si", "Si", "Si", "Si", "Si", "Si", "Si", "Si", "Si", "Si", "Si", "Zn", "Zn", "Zn", "Si", "Si", "Zn", "Si", "Zn", "Si", "Si", "Zn", "Zn", "Zn", "V", "Si", "Zn", "Zn", "V", "V", "V", "V", "Zn", "Zn", "Zn", "Zn", "Zn", "Zn", "Zn", "Zn", "Zn", "V", "Zn", "Zn", "Zn", "Zn", "V", "V", "V", "V", "V", "Zn", "Zn", "Zn", "Zn", "Zn", "Zn", "Zn", "Zn", "Zn", "Zn", "Zn", "Zn", "V", "V", "V", "V", "Zn", "Zn", "Zn", "Zn", "Zn", "Zn", "Zn", "Zn", "Zn", "Zn", "Zn", "Zn"], "cartesian_positions_angstrom": [[-4.751, -2.236, -16.114], [-7.235, -1.398, -16.095], [-5.278, 0.324, -16.087], [-3.357, 1.944, -15.997], [-1.905, 6.121, -16.045], [-6.236, 5.294, -16.025], [-3.834, 4.456, -15.933], [-2.376, 8.593, -15.897], [-8.152, 3.642, -15.877], [-0.967, 1.109, -15.86], [-7.655, 1.088, -16.0], [-2.912, -0.557, -15.987], [-6.693, -3.835, -15.961], [-1.45, 3.598, -15.717], [-4.28, 6.943, -15.754], [-5.768, 2.822, -15.748], [-5.746, -1.119, -14.075], [-3.69, 3.024, -13.762], [-5.14, 5.045, -13.772], [-2.664, 5.304, -13.782], [-8.49, 2.321, -13.746], [-7.359, -5.202, -13.729], [-1.401, -0.47, -13.74], [-8.177, -0.303, -13.704], [-3.827, 0.595, -13.685], [-5.236, -3.626, -13.684], [-7.647, -2.783, -13.574], [-3.351, -1.919, -13.595], [-6.251, 1.366, -13.603], [-5.762, -1.111, -11.589], [-3.805, 2.192, -11.448], [-5.805, 5.53, -11.45], [-1.909, 5.598, -11.456], [-7.693, -4.453, -11.399], [-1.905, -1.113, -11.408], [-7.692, 2.227, -11.411], [-5.752, 3.31, -10.635], [-1.908, 3.353, -10.638], [-3.862, 6.657, -10.638], [-7.646, 0.001, -10.607], [-5.783, -3.3, -10.606], [-3.853, -0.038, -10.607], [-9.608, 3.326, -10.557], [-5.757, 3.323, -8.263], [-3.852, 6.656, -8.264], [-1.919, 3.344, -8.264], [-7.696, -0.004, -8.248], [-5.757, -3.333, -8.247], [-3.843, 0.009, -8.247], [-9.612, 3.331, -8.216], [-3.843, 4.44, -7.465], [-5.77, 1.108, -7.464], [-3.84, -2.216, -7.464], [-1.928, 7.764, -7.463], [-7.684, -2.223, -7.465], [-7.677, 4.438, -7.463], [-1.921, 1.122, -7.463], [-7.693, -2.221, -5.104], [-1.923, 7.773, -5.104], [-5.77, 1.11, -5.104], [-7.693, 4.442, -5.104], [-1.923, 1.11, -5.104], [-3.846, 4.442, -5.104], [-3.846, -2.221, -5.104], [-5.77, -1.11, -4.318], [-7.693, 2.221, -4.318], [-3.846, 2.221, -4.318], [-5.77, 5.552, -4.318], [-7.693, -4.442, -4.318], [-1.923, 5.552, -4.318], [-1.923, -1.11, -4.318], [-5.77, -1.11, -1.963], [-7.693, 2.221, -1.963], [-3.846, 2.221, -1.963], [-5.77, 5.552, -1.963], [-7.693, -4.442, -1.963], [-1.923, 5.552, -1.963], [-1.923, -1.11, -1.963], [-3.846, 0.0, -1.178], [-5.77, 3.331, -1.178], [-1.923, 3.331, -1.178], [-3.846, 6.662, -1.178], [-5.77, -3.331, -1.178], [-7.693, 0.0, -1.178], [-1.923, 9.993, -1.178], [-3.846, 0.0, 1.178], [-5.77, 3.331, 1.178], [-1.923, 3.331, 1.178], [-3.846, 6.662, 1.178], [-5.77, -3.331, 1.178], [-7.693, 0.0, 1.178], [-1.923, 9.993, 1.178], [-1.923, 1.11, 1.963], [-3.846, 4.442, 1.963], [-7.693, -2.221, 1.963], [-1.923, 7.773, 1.963], [-3.846, -2.221, 1.963], [-5.77, 1.11, 1.963], [-7.693, 4.442, 1.963], [-1.923, 1.11, 4.318], [-3.846, 4.442, 4.318], [-7.693, -2.221, 4.318], [-1.923, 7.773, 4.318], [-3.846, -2.221, 4.318], [-5.77, 1.11, 4.318], [-7.693, 4.442, 4.318], [-7.693, -4.442, 5.104], [-1.923, 5.552, 5.104], [-5.77, -1.11, 5.104], [-7.693, 2.221, 5.104], [-1.923, -1.11, 5.104], [-3.846, 2.221, 5.104], [-5.77, 5.552, 5.104], [-1.976, 5.549, 7.433], [-1.899, -1.154, 7.431], [-3.858, 2.263, 7.451], [-5.742, -1.161, 7.475], [-5.768, 5.506, 7.465], [-7.675, 2.243, 7.512], [-7.672, -4.414, 7.468], [-7.733, -0.02, 8.218], [-3.749, 0.057, 8.194], [-0.037, 0.012, 8.291], [-1.92, 3.359, 8.29], [-5.759, 3.316, 8.406], [-3.903, 6.656, 8.328], [-5.71, -3.378, 8.363], [-5.687, -0.523, 9.993], [-1.897, 8.099, 10.268], [-8.197, -3.198, 10.391], [-8.2, -0.644, 10.484], [-3.126, 0.367, 10.474], [-2.992, 5.438, 10.449], [-0.599, 0.77, 10.521], [-3.024, 2.91, 10.608], [-5.651, 3.048, 10.813], [-5.412, -3.18, 10.769], [-4.88, 6.926, 10.694], [-6.733, 1.007, 11.804], [-1.732, -1.06, 11.892], [-4.396, -1.112, 12.035], [-6.645, 4.732, 12.161], [-8.762, 2.794, 12.26], [-4.136, 1.597, 12.458], [-6.805, -1.717, 12.164], [-7.019, -4.583, 12.207], [-1.894, 6.67, 12.496], [-4.168, 4.443, 12.504], [-1.507, 3.858, 12.769], [-4.561, 7.106, 13.16], [-5.627, 0.23, 14.084], [-3.133, 2.957, 14.472], [-3.01, -0.292, 14.174], [-1.04, 1.303, 14.189], [-7.842, 1.423, 14.224], [-5.678, 2.867, 14.251], [-2.63, 8.581, 14.327], [-8.125, 4.179, 14.333], [-4.895, -2.18, 14.28], [-8.037, -1.108, 14.434], [-5.793, 5.443, 14.458], [-6.99, -3.376, 14.401], [-2.937, 5.603, 14.512], [-5.37, -3.423, 16.61], [-1.545, -0.012, 16.528], [-6.365, 1.624, 16.51], [-2.487, 4.969, 16.735], [-5.877, -0.889, 16.438], [-1.996, 2.468, 16.629], [-6.78, 4.125, 16.556], [-2.994, 7.474, 16.564], [-7.786, -2.512, 16.681], [-3.973, 0.815, 16.352], [-8.759, 2.5, 16.454], [-4.836, 5.835, 16.692], [-8.32, 0.014, 16.575], [-4.424, 3.324, 16.566], [-7.326, -4.998, 16.543], [-3.474, -1.695, 16.428], [-5.383, 4.423, 18.816], [-1.54, 7.735, 18.78], [-4.415, -0.575, 18.726], [-0.569, 2.741, 18.869], [-3.94, -3.079, 18.84], [-0.098, 0.247, 18.768], [-4.893, 1.912, 18.727], [-1.045, 5.247, 18.923], [-5.862, -4.749, 18.842], [-2.026, -1.411, 18.79], [-6.82, 0.234, 18.737], [-2.977, 3.563, 18.871], [-6.327, -2.254, 18.822], [-2.496, 1.064, 18.812], [-7.316, 2.746, 18.737], [-3.441, 6.088, 18.913]]}}], "notes_on_the_results": {"notes": ["in all of its cells the two crystals have mixed, so the interface isn't abrupt: the barrier there is that of the mixed layer found, and not of the contact's own crystal and face, and the interface energy includes the heat of that reaction, as far as this thin cell and short search let it go", "the search could add or remove atoms at the chemical potentials given, as if from a reservoir, and the interface energy includes what that gained; had the two crystals been their only source, with pure elements left over, the same cells would give 1.19 J/m², or less if those elements reacted in turn"]}, "run_times": ["structure search with the learned potential PET-MAD, 2 runs (195 to 196 atoms): 709 to 930 s each on 16 vCPUs (AMD EPYC, Intel Xeon).", "r²SCAN relaxation in our DFT code, 2 runs (195 to 196 atoms): 164 to 357 s each on 16 vCPUs (AMD EPYC, Intel Xeon).", "r²SCAN single point in our DFT code (196 atoms): 705 s on 60 vCPUs (AMD EPYC).", "r²SCAN single point in our DFT code (195 atoms): 138 s on 60 vCPUs (AMD EPYC)."]}